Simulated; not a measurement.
{"formula": "La2Ir4AuSn3", "space_group": "P-4m2", "property": "electric field gradients and quadrupole couplings", "method": {"name": "r²SCAN", "program": "dft", "known_error": "These runs use's own PAW data, which differ from the ground state's."}, "notes": ["The gradients are for atoms at rest. Vzz is the tensor's principal value of largest size. A coupling is the size of eQVzz/h, for the isotope's tabulated quadrupole moment Q (Stone, IAEA, INDC(NDS)-0833, 2021). A site's number counts its element's sites in the structure's order.", "Spin–orbit coupling is left out, which can move the gradients at and beside Ir, Au and Sn. In our tests it moved some heavy elements' by next to nothing, and Bi's in Bi₂Se₃ by over half."], "values": {"sites": {"La": {"Vzz_1e21_V_per_m2": 5.13, "asymmetry": 0.35, "isotope": "139La", "quadrupole_coupling_size_MHz": 25.5, "highest_NQR_line_MHz": 5.4}, "Ir1": {"Vzz_1e21_V_per_m2": 8.21, "asymmetry": 0.0, "isotope": "191Ir", "quadrupole_coupling_size_MHz": 162, "highest_NQR_line_MHz": 80.9}, "Ir2": {"Vzz_1e21_V_per_m2": 8.8, "asymmetry": 0.0, "isotope": "191Ir", "quadrupole_coupling_size_MHz": 174, "highest_NQR_line_MHz": 86.8}, "Ir3": {"Vzz_1e21_V_per_m2": -12.1, "asymmetry": 0.16, "isotope": "191Ir", "quadrupole_coupling_size_MHz": 239, "highest_NQR_line_MHz": 120}, "Au": {"Vzz_1e21_V_per_m2": -2.32, "asymmetry": 0.0, "Vzz_axis": "along c", "isotope": "197Au", "quadrupole_coupling_size_MHz": 30.6, "highest_NQR_line_MHz": 15.3}, "Sn1": {"Vzz_1e21_V_per_m2": -11.6, "asymmetry": 0.0}, "Sn2": {"Vzz_1e21_V_per_m2": -8.43, "asymmetry": 0.08}}}, "structure": {"cell": {"a": 4.379, "c": 11.249}, "sites": [["La", "2g", 0, 0.5, 0.2558], ["Ir", "1a", 0, 0, 0], ["Ir", "1b", 0.5, 0.5, 0], ["Ir", "2g", 0, 0.5, 0.6425], ["Au", "1c", 0.5, 0.5, 0.5], ["Sn", "1d", 0, 0, 0.5], ["Sn", "2g", 0, 0.5, 0.8724]], "relaxed_in": "r²SCAN", "starting_structure": "a calculated one from the Alexandria database"}, "ground_state": {"method": "r²SCAN", "program": "dft", "energy_above_hull_meV_per_atom": 77, "magnetic_order": "none"}, "notes_on_the_results": {"notes": ["By Löwdin's projections in the DFT code, Au's d orbitals hold 9.62 electrons, and dxy + dx²−y² − (dxz + dyz)/2 − dz² is −0.03, with z along the axis of Vzz. These counts move charge from anions to cations, so they compare only between sites with like neighbours, and to about 0.03 electron. A positive imbalance makes Vzz more positive, but uneven p orbitals, which aren't counted, often outweigh it.", "The gradient at Au is less sure than the known error says. Those of linear gold(I) were 11 to 38% too small, and those of square-planar gold(III) up to 1.9 mm/s off, most of all where the measured one is near zero.", "The gradient at Ir1, Ir2 and Ir3 is less sure than the known error says.", "At La, Ir1, Ir2, Ir3, Sn1 and Sn2, a coarser mesh of k-points may change the gradient by up to a quarter, or by 0.04 × 10²¹ V/m² where it is small."]}, "run_times": {"this_property": ["r²SCAN single point with electric field gradients (10 atoms, 1,690 k-points): 3.9 min on 4 vCPUs (Intel Xeon).", "r²SCAN single point with electric field gradients on a coarser k-mesh as a check (10 atoms, 864 k-points): 79 s on 4 vCPUs (Intel Xeon).", "r²SCAN single point (10 atoms, 384 k-points): 65 s on 4 vCPUs (Intel Xeon).", "Together these used 25 vCPU-minutes."]}}